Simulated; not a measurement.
{"formula": "La2Fe4Sb5", "space_group": "Cm", "property": "electric field gradients and quadrupole couplings", "method": {"name": "r²SCAN", "program": "dft", "known_error": "In our tests on 74 crystals, none a known magnet or with a U, 83 quadrupole couplings lay typically 10% from the measured ones, but small ones can be far off, and in four salts with nearly degenerate d orbitals Fe's Mössbauer splittings were mostly 1.6 to 3 times too large."}, "notes": ["The gradients are for atoms at rest. Vzz is the tensor's principal value of largest size. A coupling is the size of eQVzz/h, for the isotope's tabulated quadrupole moment Q (Stone, IAEA, INDC(NDS)-0833, 2021). A site's number counts its element's sites in the structure's order.", "Spin–orbit coupling is left out, which can move the gradients at and beside Sb. In our tests it moved some heavy elements' by next to nothing, and Bi's in Bi₂Se₃ by over half.", "The gradients are those of the magnetic state, whose order, uneven filling of the orbitals or slight distortion can give a site a gradient or an asymmetry that the structure's symmetry forbids. Where it makes a site's atoms differ, the largest is given. An NQR line leaves out the hyperfine field of that order, which would split it.", "The remaining notes are on the crystal's structure and ground state.", "r²SCAN puts the magnetic metals Cr, Fe and Co too low in energy beside many of their compounds, so one that has been made can seem unstable, most of all where that element is among its competing phases.", "r²SCAN can give a metal moments that are too large, or that the real one lacks, and can choose the wrong order."], "caution": "Some of these results are doubtful; see the notes after them.", "structure": {"cell": {"a": 26.904, "b": 4.445, "c": 4.344, "beta": 99.09}, "sites": [["La", "2a", 0, 0, 0], ["La", "2a", 0.3063, 0, 0.3091], ["Fe", "2a", 0.105, 0, 0.6371], ["Fe", "2a", 0.6074, 0, 0.0883], ["Fe", "2a", 0.6558, 0, 0.6752], ["Fe", "2a", 0.7081, 0, 0.2095], ["Sb", "2a", 0.1619, 0, 0.1962], ["Sb", "2a", 0.4043, 0, 0.9043], ["Sb", "2a", 0.5469, 0, 0.5357], ["Sb", "2a", 0.7621, 0, 0.7649], ["Sb", "2a", 0.9032, 0, 0.4024]], "relaxed_in": "r²SCAN", "starting_structure": "a calculated one from the Alexandria database"}, "values": {"sites": {"La1": {"Vzz_1e21_V_per_m2": -2.76, "asymmetry": 0.58, "isotope": "139La", "quadrupole_coupling_size_MHz": 13.7, "highest_NQR_line_MHz": 2.84}, "La2": {"Vzz_1e21_V_per_m2": -1.25, "asymmetry": 0.48, "isotope": "139La", "quadrupole_coupling_size_MHz": 6.22, "highest_NQR_line_MHz": 1.3}, "Fe1": {"Vzz_1e21_V_per_m2": -2.65, "asymmetry": 0.63}, "Fe2": {"Vzz_1e21_V_per_m2": 2.39, "asymmetry": 0.55}, "Fe3": {"Vzz_1e21_V_per_m2": -3.11, "asymmetry": 0.9}, "Fe4": {"Vzz_1e21_V_per_m2": -2.69, "asymmetry": 0.88}, "Sb1": {"Vzz_1e21_V_per_m2": 8.03, "asymmetry": 0.09, "Vzz_axis": "at 87° to its shortest bond (to Fe)", "isotope": "121Sb", "quadrupole_coupling_size_MHz": 105, "highest_NQR_line_MHz": 31.6}, "Sb2": {"Vzz_1e21_V_per_m2": -38.1, "asymmetry": 0.05, "Vzz_axis": "at 89° to its shortest bond (to Sb)", "isotope": "121Sb", "quadrupole_coupling_size_MHz": 500, "highest_NQR_line_MHz": 150}, "Sb3": {"Vzz_1e21_V_per_m2": 4.51, "asymmetry": 0.5, "Vzz_axis": "towards a neighbouring Fe", "isotope": "121Sb", "quadrupole_coupling_size_MHz": 59.2, "highest_NQR_line_MHz": 17.0}, "Sb4": {"Vzz_1e21_V_per_m2": 5.8, "asymmetry": 0.3, "Vzz_axis": "towards a neighbouring Fe", "isotope": "121Sb", "quadrupole_coupling_size_MHz": 76.1, "highest_NQR_line_MHz": 22.4}, "Sb5": {"Vzz_1e21_V_per_m2": -38.9, "asymmetry": 0.1, "Vzz_axis": "at 89° to its shortest bond (to Sb)", "isotope": "121Sb", "quadrupole_coupling_size_MHz": 511, "highest_NQR_line_MHz": 153}}}, "ground_state": {"method": "r²SCAN", "program": "dft", "energy_above_hull_meV_per_atom": 97, "magnetic_order": "antiferromagnetic"}, "notes_on_the_results": {"notes": ["By Löwdin's projections, Sb1's p orbital along the axis of Vzz holds 1.27 electrons, and the two across it 1.30 each on average; Sb2's p orbital along the axis of Vzz holds 1.39 electrons, and the two across it 1.01 each on average; Sb5's p orbital along the axis of Vzz holds 1.39 electrons, and the two across it 1.00 each on average. These counts move charge from anions to cations, so they compare only between sites with like neighbours, and to about 0.03 electron. In our tests such counts followed large changes of a gradient, but not always those of about 10%.", "At La1, La2, Fe1, Fe2, Fe3 and Fe4, a coarser mesh of k-points may change the gradient by up to a quarter, or by 0.04 × 10²¹ V/m² where it is small.", "Where the asymmetry is near 1, Vzz's sign and axis say little.", "The remaining notes are on the crystal's structure and ground state.", "The crystal's relaxation began in space group Imm2 with 11 atoms in the primitive cell, and didn't keep that symmetry."]}, "run_times": {"this_property": ["r²SCAN single point with electric field gradients, 2 runs (22 atoms, spin-polarised): 2.1 min (192 k-points) and 5.2 min (392 k-points) on 16 vCPUs (AMD EPYC).", "r²SCAN single point (22 atoms, 196 k-points, spin-polarised): 2.2 min on 16 vCPUs (AMD EPYC).", "Together these used 2.6 vCPU-hours."]}}